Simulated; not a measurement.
{"formula": "K2CaYbSb2", "space_group": "P-4m2", "property": "Mössbauer parameters", "of": {"nucleus": "121Sb"}, "method": {"name": "r²SCAN+rVV10", "program": "dft", "known_error": "In our tests its isomer shifts missed 16 measured ones by 0.5 mm/s on average, and its quadrupole couplings missed 83 measured ones of various elements, three of them Sb's, by 10% in the median."}, "notes": ["The parameters are for atoms at rest. Velocities are for the γ ray of 37.13 keV. The coupling is eQVzz, for the ground level's tabulated quadrupole moment Q of −543 mb (Stone, IAEA, INDC(NDS)-0833, 2021).", "The isomer shift is against InSb, from the density at the nucleus by a straight line that is fitted to the measured shifts of 16 sites. In our tests that line put InSb itself at +0.47 mm/s, and not at zero. How well it ranks similar crystals hasn't been tested.", "Spin–orbit coupling is left out, which can move the gradients at and beside Yb and Sb. In our tests it moved some heavy elements' by next to nothing, and Bi's in Bi₂Se₃ by over half.", "The remaining notes are on the crystal's structure and ground state.", "r²SCAN binds trivalent Yb too weakly, by about 0.6 eV for each Yb atom beyond its usual error, and divalent YbCl₂ by 0.4, in our tests against measurement.", "r²SCAN puts ytterbium's filled 4f states too high, so the real gap may be much wider than r²SCAN's.", "With spin–orbit coupling a gap in r²SCAN+rVV10 is usually too narrow, so it needn't be nearer the real one than the gap without."], "structure": {"cell": {"a": 5.25, "c": 8.254}, "sites": [["K", "2g", 0, 0.5, 0.3665], ["Ca", "1a", 0, 0, 0], ["Yb", "1b", 0.5, 0.5, 0], ["Sb", "2g", 0, 0.5, 0.7938]], "relaxed_in": "r²SCAN+rVV10", "starting_structure": "a calculated one from the Open Quantum Materials Database"}, "values": {"sites": {"Sb": {"isomer_shift_mm_per_s": 1.34, "quadrupole_coupling_mm_per_s": -1.85, "Vzz_1e21_V_per_m2": 4.22, "asymmetry": 0.09, "Vzz_axis": "along c"}}}, "ground_state": {"method": "r²SCAN+rVV10", "program": "dft", "energy_above_hull_meV_per_atom": 18, "magnetic_order": "none"}, "notes_on_the_results": {"notes": ["By Löwdin's projections, Sb's valence shell holds 1.56 s and 4.33 p electrons, of which the p orbital along the axis of Vzz holds 1.42 electrons, and the two across it 1.45 each on average. These counts move charge from anions to cations, so they compare only between sites with like neighbours, and to about 0.03 electron. In our tests an imbalance of under 0.2 electron followed the gradient poorly. In a few test crystals an s electron was worth about −19 mm/s of shift, and a p electron +1.", "The remaining notes are on the crystal's structure and ground state.", "Spin–orbit coupling takes the ground state's density of states at the Fermi level from 0.00 to 6.80 per eV per atom."]}, "run_times": {"this_property": ["r²SCAN+rVV10 single point with electric field gradients (6 atoms, 150 k-points): 37 s on 4 vCPUs (Intel Xeon).", "r²SCAN+rVV10 single point (6 atoms, 150 k-points): 38 s on 4 vCPUs (Intel Xeon).", "Together these used 5.0 vCPU-minutes."]}}